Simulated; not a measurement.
{"formula": "BiInSe3", "space_group": "Cmc2_1", "property": "Seebeck coefficient against doping and temperature", "of": {"carriers": "electrons"}, "method": {"name": "Boltzmann equation at a constant relaxation time, on HSE06's bands with spin–orbit coupling, as our own script fitted them to its levels and r²SCAN's", "program": "The DFT code and BoltzTraP2 26.3.1", "known_error": "In our tests on 16 doped crystals with gaps under 1 eV in r²SCAN, it missed 66 measured coefficients by 20 μV/K in the median, and nine in ten by under 70. Our checks add no k-points between the lines that a note describes, so a value can occasionally be off by several times what they show, above all where many bands cross near an edge, as in a supercell."}, "notes": ["Each mass is that of one parabolic band with as many electrons and the same conductivity or Seebeck coefficient.", "The values without an axis are for grains of all orientations side by side.", "While one sign of carrier conducts, the coefficient depends on how the relaxation time changes with energy, and not on its length. The second set of values has scattering in proportion to the density of states, which in doped crystals missed measurements by more, nearly always falling short, and sometimes had the wrong sign.", "Doping only moves the Fermi level in the static crystal's bands, which is crude at 10²¹ per cm³. Phonon drag and polarons are left out, and whether the crystal can be so doped or so heated isn't calculated.", "The remaining notes are on the crystal's structure and ground state.", "Without spin–orbit coupling, the gap in r²SCAN+rVV10 of a compound of Pb, Bi or Po can be far wider than the real one, as it is in PbTe and Bi₂Te₃.", "With spin–orbit coupling a gap in r²SCAN+rVV10 is usually too narrow, so it needn't be nearer the real one than the gap without."], "caution": "Some of these results are doubtful; see the notes after them.", "values": {"net_doping_per_cm3": [1e+18, 1e+19, 1e+20, 1e+21], "seebeck_coefficient_microvolt_per_K": {"300 K": [-326, -150, -69, -35], "600 K": [-453, -267, -139, -73], "900 K": [-553, -363, -204, -104]}, "seebeck_coefficient_with_scattering_by_density_of_states_microvolt_per_K": {"300 K": [-269, -92, -5, 16], "600 K": [-358, -167, -26, 18], "900 K": [-429, -235, -68, 11]}, "seebeck_coefficient_by_axis_microvolt_per_K": {"a": {"300 K": [-328, -154, -77, -41], "600 K": [-463, -277, -145, -78], "900 K": [-563, -373, -211, -109]}, "b": {"300 K": [-319, -140, -42, -19], "600 K": [-426, -237, -113, -51], "900 K": [-519, -328, -175, -80]}, "c": {"300 K": [-330, -156, -77, -36], "600 K": [-466, -280, -148, -75], "900 K": [-566, -376, -214, -108]}}, "conductivity_over_relaxation_time_1e18_per_ohm_m_s": {"300 K": [0.1, 0.99, 7.2, 38], "600 K": [0.086, 0.82, 6.5, 36], "900 K": [0.066, 0.64, 5.5, 33]}, "conductivity_over_relaxation_time_by_axis_1e18_per_ohm_m_s": {"a": {"300 K": [0.15, 1.4, 12, 63], "600 K": [0.13, 1.3, 11, 61], "900 K": [0.1, 1.0, 9.0, 57]}, "b": {"300 K": [0.1, 0.93, 4.5, 21], "600 K": [0.072, 0.67, 4.1, 19], "900 K": [0.048, 0.46, 3.4, 17]}, "c": {"300 K": [0.064, 0.62, 5.2, 30], "600 K": [0.056, 0.55, 4.7, 28], "900 K": [0.046, 0.45, 4.0, 26]}}, "undoped_seebeck_coefficient_microvolt_per_K": {"600 K": -352, "900 K": -242}, "undoped_seebeck_coefficient_with_scattering_by_density_of_states_microvolt_per_K": {"600 K": -861, "900 K": -581}, "undoped_seebeck_coefficient_by_axis_microvolt_per_K": {"a": {"600 K": -337, "900 K": -210}, "b": {"600 K": -639, "900 K": -422}, "c": {"600 K": null, "900 K": -161}}, "undoped_conductivity_over_relaxation_time_1e18_per_ohm_m_s": {"600 K": 5.6e-05, "900 K": 0.0048}, "undoped_conductivity_over_relaxation_time_by_axis_1e18_per_ohm_m_s": {"a": {"600 K": 8.4e-05, "900 K": 0.0078}, "b": {"600 K": 4e-05, "900 K": 0.003}, "c": {"600 K": 4.3e-05, "900 K": 0.0037}}, "undoped_carriers_of_each_sign_per_cm3": {"600 K": 440000000000000.0, "900 K": 5e+16}, "fermi_level_above_the_conduction_band_bottom_eV": {"300 K": [-0.03, 0.05, 0.2, 0.44], "600 K": [-0.13, 0.0, 0.17, 0.42], "900 K": [-0.27, -0.09, 0.11, 0.39]}, "conductivity_mass_in_electron_masses": {"300 K": [0.27, 0.28, 0.39, 0.74], "600 K": [0.33, 0.34, 0.44, 0.78], "900 K": [0.43, 0.44, 0.52, 0.84]}, "seebeck_mass_in_electron_masses": {"300 K": [0.27, 0.28, 0.51, 1.2], "600 K": [0.37, 0.39, 0.59, 1.3], "900 K": [0.54, 0.56, 0.72, 1.3]}, "highest_power_factor_over_relaxation_time_1e10_W_per_m_K2_s": {"300 K": 5.2, "600 K": 19, "900 K": 36}, "doping_at_that_power_factor_per_cm3": {"300 K": 4e+20, "600 K": 1e+21, "900 K": 1e+21}, "seebeck_coefficient_at_that_power_factor_microvolt_per_K": {"300 K": -50, "600 K": -73, "900 K": -105}, "with_a_coefficient_of_at_least_100_microvolt_per_K": {"highest_power_factor_over_relaxation_time_1e10_W_per_m_K2_s": {"300 K": 2.5, "600 K": 17}, "doping_at_that_power_factor_per_cm3": {"300 K": 3e+19, "600 K": 3e+20}, "seebeck_coefficient_at_that_power_factor_microvolt_per_K": {"300 K": -101, "600 K": -100}}, "gap_of_these_bands_eV": 1.15}, "structure": {"cell": {"a": 3.973, "b": 20.005, "c": 7.055}, "sites": [["Bi", "4a", 0, 0.1527, 0], ["In", "4a", 0, 0.3497, 0.0138], ["Se", "4a", 0, 0.0824, 0.3436], ["Se", "4a", 0, 0.2397, 0.6437], ["Se", "4a", 0, 0.4256, 0.3335]], "relaxed_in": "r²SCAN+rVV10", "starting_structure": "a calculated one from the Alexandria database"}, "ground_state": {"method": "r²SCAN+rVV10", "program": "dft", "energy_above_hull_meV_per_atom": 24, "magnetic_order": "none"}, "notes_on_the_results": {"notes": ["The bands are r²SCAN's, corrected by a fit to HSE06's own levels at 42 k-points. Near the edges the fit misses a point that is left out of it by about 3 meV, on average.", "The bands have a gap of 1.15 eV, against a gap of 0.96 eV in r²SCAN with spin–orbit coupling.", "Within 0.3 eV of their bottom, the conduction bands have minima at a point near k = (0, 0.4, 0) (2 valleys, in one spin–orbit branch), at a point near k = (0, 0.62, 0) (2 valleys, in one spin–orbit branch, 0.13 eV higher), at a point near k = (0.47, 0.99, 0.5) (2 valleys, 0.26 eV higher) and at a point near k = (0, 0.79, 0) (2 valleys, in one spin–orbit branch, 0.27 eV higher). Here k is in the reciprocal axes of the conventional cell. Valleys with a barrier of under 15 meV between them count as one. Where the coupling parts the spins, a valley that is named for a point may lie beside it. Where two bands cross, the interpolation can make the crossing look like a valley.", "The sums count the calculated bands' states within 1.2 eV of the band edges, with BoltzTraP2's limit on the Fermi function's argument (fd._FD_XMAX) set to 60. For the second set, our script finds the mean squared velocity at each energy in bins of 0.005 meV, on up to eight randomly shifted k-meshes.", "BoltzTraP2 interpolated the bands from 1,403 k-points that symmetry leaves distinct, and misses further points near the edges by about 1 meV. The crystal's lattice planes lie up to 10.0 Å apart, so each k-point near a band edge was put on a line of 16 across the zone, at right angles to those planes. As a check, the sums were repeated with lines of half as many, and with a Fourier series that is smoother from one line to the next, each time with other random shifts. That changes the given tables of Seebeck coefficients and conductivities by 5% or less, with a coefficient's size taken as at least 86 μV/K and at most 500. Any that it changes by over 5%, or doesn't give, is null, as is an axis's coefficient wherever its conductivity is. So is any mass or power factor that rests on one, or itself changes by over 10%, or whose best doping isn't settled.", "The undoped values hang on the gap, and the coefficient above all on the assumption that electrons and holes have the same relaxation time. At 600 and 900 K they hold only for a perfect crystal, since a real one's defects can outnumber so few carriers. At 300 K so few carriers cross the gap that they aren't given.", "The highest power factor is sought among the dopings of 10¹⁷ to 10²¹ per cm³ that give the coefficient the carriers' own sign, and leave the Fermi level within 0.5 eV of the gap. At 600 K it is still rising at one of those limits. At 300 and 600 K its coefficient is under 100 μV/K in size, so the carriers' own conduction of heat would leave a poor thermoelectric.", "The remaining notes are on the crystal's structure and ground state.", "Another structure of this formula, one built by analogy in space group P2_1/m, lies 22 meV per atom below the crystal."]}, "run_times": {"this_property": ["r²SCAN single point, 2 runs (10 atoms): 12 s (36 k-points) and 31 s (144 k-points) on 4 vCPUs (AMD EPYC).", "r²SCAN single point with band energies, 2 runs (10 atoms, 36 k-points): 19 s (bands at 15 k-points) and 38 s (bands at 66 k-points) on 4 vCPUs (AMD EPYC).", "r²SCAN+SOC single point with band energies, 9 runs (10 atoms, 36 k-points): from 14 s (bands at 6 k-points) to 59 s (bands at 89 k-points) on 16 vCPUs (AMD EPYC), summing to 5.4 min.", "Gaussian-process model of a hybrid's correction to the bands, 3 runs: 2 s each on 4 vCPUs (AMD EPYC), summing to 6 s.", "HSE06+SOC single point with band energies, 5 runs (10 atoms, 36 k-points, bands at 6 k-points, light settings): 2.0 to 2.4 min each on 32 vCPUs (AMD EPYC), summing to 11 min.", "r²SCAN+SOC single point with band energies, 11 runs (10 atoms, 36 k-points, bands at 93 k-points): 61 s to 5.2 min each on 16 vCPUs (Intel Xeon), summing to 27 min.", "BoltzTraP2, band interpolation and Boltzmann transport, 3 runs (10 atoms, 20 bands): from 40 s (1,403 irreducible k-points) to 59 s (758 irreducible k-points) on 4 vCPUs (AMD EPYC), summing to 2.6 min.", "BoltzTraP2, band interpolation and search for valleys (10 atoms, 20 bands, 386 irreducible k-points): 18 s on 4 vCPUs (AMD EPYC).", "Together these used 15 vCPU-hours."]}}